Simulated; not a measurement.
{"formula": "Ca2MgPd2", "space_group": "Immm", "property": "plasma frequency and Fermi velocity", "method": {"name": "r²SCAN", "program": "The DFT code and BoltzTraP2 26.3.1", "known_error": "In our tests on 28 metals, its plasma frequencies missed the measured ones by 13% in the median and were mostly too high, most of all in the magnets Fe and FeSn, at 1.7 and 2.6 times the measured."}, "notes": ["BoltzTraP2 interpolated the bands from 298 irreducible k-points. The sums over the Fermi surface are at 300 K, without spin–orbit coupling. The plasma frequency is Drude's, unscreened. All electrons are taken to have one mean free path λ, which isn't calculated. Correlations that make electrons heavier are left out."], "structure": {"cell": {"a": 4.309, "b": 5.91, "c": 8.891}, "sites": [["Ca", "4i", 0, 0, 0.3003], ["Mg", "2b", 0, 0.5, 0.5], ["Pd", "4g", 0, 0.2653, 0]], "relaxed_in": "r²SCAN", "starting_structure": "a calculated one from the Materials Project"}, "values": {"plasma_frequency_eV": 5.0, "rms_fermi_velocity_1e5_m_per_s": 7.26, "resistivity_times_mean_free_path_1e-16_ohm_m2": 15.0, "lowest_plasma_frequency_eV": 4.55, "highest_plasma_frequency_eV": 5.26, "resistivity_times_mean_free_path_along_best_axis_1e-16_ohm_m2": 13.7, "resistivity_times_mean_free_path_along_worst_axis_1e-16_ohm_m2": 17.8}, "ground_state": {"method": "r²SCAN", "program": "dft", "energy_above_hull_meV_per_atom": 0, "magnetic_order": "none"}, "notes_on_the_results": {"notes": ["The plasma frequency is 5.26 eV along a, 5.16 along b and 4.55 along c, with a root mean square of 5.00.", "The resistivity times λ is 13.7 × 10⁻¹⁶ Ω m² along a, 14.1 along b and 17.8 along c, with a harmonic mean of 15.0."]}, "run_times": {"this_property": ["r²SCAN single point with band energies, 2 runs (5 atoms, 576 k-points): 8 s (bands at 136 k-points) and 11 s (bands at 298 k-points) on 4 vCPUs (AMD EPYC).", "r²SCAN single point with band energies (5 atoms, 576 k-points, bands at 320 k-points): 4 s on 16 vCPUs (AMD EPYC).", "BoltzTraP2, band interpolation and Boltzmann transport, 2 runs (5 atoms, 4 bands): 11 s (298 irreducible k-points) and 12 s (136 irreducible k-points) on 4 vCPUs (Intel Xeon).", "Together these used 3.9 vCPU-minutes."]}}